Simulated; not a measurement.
{"material": "amorphous Mo₇₂Al₂₈", "family": "amorphous metals", "design": {"base": "Mo", "second": "Al", "second_percent": 28, "third": null, "third_percent": 0, "fourth": null, "fourth_percent": 0}, "nominal_atomic_percent": {"Al": 28.0, "Mo": 72.0}, "method": "The learned potential PET-MAD-S 1.6 cooled 6 melts of about 100 atoms (starting temperature 2300 to 2600 K) at 26 to 87 K/ps, with its pressure corrected to DFT's, to 45% of their starting temperature, and then to 300 K in a few ps. r²SCAN then relaxed each glass's atoms and volume at 0 K. So fast a quench leaves more disorder than a real glass has, and the composition may really crystallise or unmix. VASP then calculated the cells in r²SCAN at one k-point, without spin. A cell counts as relaxed if no force is over 0.15 eV/Å. For the moduli, our DFT code relaxed the atoms of each cell further, to a tolerance of 0.01 eV/Å, in r²SCAN at one k-point, at VASP's volume and with spin treated as in VASP. In the cells that gave moduli, atoms moved by up to 0.41 Å, so some of the moduli are of a slightly different structure from the other values'. Our DFT code then relaxed the atoms again under each of six strains, at ±1%. A cell gives no moduli if an atom then moves by over 0.15 Å. The cells that stay elastic may be stiffer than the others. One k-point is coarse for a metal, so a finer mesh could move the moduli either way. The moduli are Voigt's averages, an upper bound. Neighbours are counted within the mean of their solid-angle shells, and their means are over the atoms. The mean bond length is over all those pairs. The check against measurements used each kind of bond's median instead, and not this mean. The formation energy is from the elements' crystals and molecules, whose runs had their own cutoff and k-meshes, with no correction.", "check_against_measurements": {"summary": "Against measurements on amorphous metals, this method's mean error, and its root-mean-square error in a change, were: density 3% high and 9% (31 cases); Young's modulus 9% low and 17% (58 cases, and 2 with no value). Over amorphous materials of all sorts, they were 1% high and 2% for 50 bond lengths, and 1% high and 13% for 53 coordination numbers. No formation energy or thermal conductivity was compared. Magnetisations were compared almost only for alloys rich in Fe, Co and Ni. The spins start parallel, so a dilute alloy can keep a moment here and really be no ferromagnet, as Co₄₅Y₅₅ did, with 0.12 T. Moduli for which DFT relaxed the atoms under strain, as here, weren't compared with measurements. In those that were, a learned potential proposed how the atoms shift, which relaxes them less fully, and so gives stiffer values. So this record's method is probably further below measured moduli, on average, than that comparison shows.", "properties": {"density": {"bar": "missed, with an error in a change of 9%, against a bar of 5.5% and 80% for predicting no change", "least_change_taken_as_resolved": "10%"}, "Young's modulus": {"bar": "unchecked", "least_change_taken_as_resolved": "22%"}}}, "density_g_per_cm3": {"mean": 8.087, "standard_error": 0.011, "cells": 6}, "youngs_modulus_gpa": {"mean": 150.271, "standard_error": 7.661, "cells": 4}, "mean_coordination": {"mean": 12.627, "standard_error": 0.053, "cells": 6}, "mean_bond_length_angstrom": {"mean": 2.862, "standard_error": 0.002, "cells": 6}, "formation_energy_ev_per_atom": {"mean": 0.091, "standard_error": 0.009, "cells": 6}, "reuss_lower_bound_on_youngs_modulus_gpa": 143.757, "neighbours": {"Al": {"Al": {"number": 2.345, "median_distance_angstrom": 2.792}, "Mo": {"number": 9.69, "median_distance_angstrom": 2.78}}, "Mo": {"Al": {"number": 3.769, "median_distance_angstrom": 2.78}, "Mo": {"number": 9.088, "median_distance_angstrom": 2.896}}}, "notes_on_the_results": {"remarks": ["3 of the 6 melts showed Bragg peaks at first, and ended amorphous only when cooled again, faster.", "Cell 3 gave no elastic constants. An atom moved by over 0.15 Å under a strain of 1%, which doesn't count as elastic.", "Cell 4 gave no elastic constants. An atom moved by over 0.15 Å under a strain of 1%, which doesn't count as elastic."]}, "run_times": ["melt and quench on the learned potential PET-MAD-S 1.6, 6 runs (100 atoms): 3,412 to 6,664 s each on 4 vCPUs (AMD EPYC, Intel Xeon).", "tight r²SCAN relaxation in our DFT code, 6 runs (100 atoms): 28 to 80 s each on 16 vCPUs (AMD EPYC, Intel Xeon).", "r²SCAN relaxations in our DFT code at a strain of each sign, 26 runs (100 atoms): 50 to 135 s each on 16 vCPUs (AMD EPYC, Intel Xeon)."]}